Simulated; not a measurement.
{"formula": "ZrNi4Al3", "space_group": "R-3m", "property": "optical response and colour of a metal", "method": {"name": "r²SCAN", "program": "dft", "known_error": "In our tests on 21 metals, its reflectance near 633 nm missed the measured one by 4 percentage points in the median, but by 19 to 28 in copper, TiN and AuAl₂, and in an earlier test by 38 in VN."}, "notes": ["The spectrum is that of independent particles, without local fields or spin–orbit coupling. The free electrons' damping isn't calculated, but taken as 0.1 eV. The transitions between bands are smeared by 0.1 eV, and their lifetimes, which would smooth peaks and dips, are left out.", "A reflectance is a flat surface's at normal incidence, and the colour is that of its mirror reflection in daylight. They and ε are means over polarisations. The film is free-standing and has that mean ε, and the sunlight is AM1.5G. The sphere is far smaller than the wavelength, and a value for a range is a mean over photon energy.", "The lowest plasmon is taken as the first energy at which ε₁ rises through zero with an ε₂ under 2, or under 5 if that zero is sharp. The strongest peak of energy loss can lie far higher. Over 8 eV ε₁ often grazes zero, so the plasmon can be many eV wide, and another zero could have counted. Its energy hasn't been tested against measurement."], "values": {"unscreened_plasma_energy_of_free_electrons_eV": 4.66, "least_unscreened_plasma_energy_over_polarisations_eV": 4.31, "polarisation_of_plasmon_and_onset": "across c", "lowest_plasmon_eV": 17.17, "interband_onset_eV": null, "reflectance_percent": {"450 nm": 43, "550 nm": 51, "633 nm": 51, "650 nm": 51}, "permittivity_at_633_nm": {"ε1": -2.5, "ε2": 14}, "interband_ε2": {"0.5 eV": 113, "0.75 eV": 50, "1 eV": 29, "1.25 eV": 20, "1.5 eV": 15, "2 eV": 14, "3 eV": 9.2, "5 eV": 8.7}, "plasmonic_quality_−ε1/ε2_at_633_nm": 0.18, "colour_CIELAB": {"L*": 77, "a*": -3, "b*": 8, "C*": 9}, "sunlight_absorbed_by_an_opaque_piece_percent": 38, "daylight_through_a_10_nm_film_percent": 32, "width_of_hyperbolic_range_eV": 0.0, "absorption_of_a_small_sphere_in_water_um2_per_um3": {"400 to 700 nm": 22, "700 to 1350 nm": 6.3}, "mean_interband_ε2_from_800_to_2500_nm": 38}, "structure": {"cell": {"a": 4.031, "c": 22.461}, "sites": [["Zr", "3a", 0, 0, 0], ["Ni", "6c", 0, 0, 0.1294], ["Ni", "6c", 0, 0, 0.3961], ["Al", "3b", 0, 0, 0.5], ["Al", "6c", 0, 0, 0.2444]], "relaxed_in": "r²SCAN", "starting_structure": "a calculated one from the Alexandria database"}, "ground_state": {"method": "r²SCAN", "program": "dft", "energy_above_hull_meV_per_atom": 65, "magnetic_order": "none"}, "notes_on_the_results": {"notes": ["The free electrons' plasma energy is 4.66 eV (4.8 across c and 4.3 along c). The plasmon is given for light polarised across c, where the crystal conducts best. That polarisation's ε₁ first rises through zero at 2.78 eV, but with an ε₂ of 10 that is too damped to count as a plasmon. The lowest zero that is sharp, or has little loss, is the plasmon at 17.17 eV.", "Up to 8 eV, the mean ε₂ of the transitions between bands has a local peak of 12 at 3.6 eV. For light polarised across c, the ε₂ of the transitions between bands is already over 1 at 0.3 eV, the lowest energy that is looked at, so no onset is given. A clear window, in which it stays under 1 just above the plasmon, is looked for only where the plasmon lies under 5 eV.", "At 633 nm, by axis, ε is −0.86 + 12i across c and −5.6 + 17i along c. Depending on the polarisation, it reflects 47% across c and 59% along c, a contrast of 11 points by the unrounded values.", "The absorption of a small sphere of it in water has no strong, clear peak between 0.5 and 5 eV, but rises to 53 μm² per μm³ by 5 eV. The sphere's plasmon needs ε₁ near −3.5 and a small ε₂.", "From 3.75 eV to 5.05 eV, ε₁ is negative for one polarisation and positive for another, and that is the widest of several such stretches. But to count as hyperbolic it has to be larger in size than ε₂ in both, and no such range is 0.05 eV wide. Within that stretch it comes nearest at 4.11 eV, where ε is −2.4 + 9.8i across c and 2.0 + 8.1i along c."]}, "run_times": {"this_property": ["r²SCAN single point with independent-particle optics (8 atoms, 578 k-points, 289-point k-mesh for the optics, 107 bands, k·p interpolation between the k-points): 99 s on 4 vCPUs (Intel Xeon)."]}}